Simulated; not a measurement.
{"formula": "RbMgNpBr6", "space_group": "P-31c", "property": "Mössbauer parameters", "of": {"nucleus": "237Np"}, "method": {"name": "r²SCAN", "program": "dft", "known_error": "In our tests its isomer shifts missed 6 measured ones by 6 mm/s on average, of a range of 92."}, "notes": ["The parameters are for atoms at rest. They are calculated with harder PAW data than usual. Velocities are for the γ ray of 59.54 keV. They are calculated without the U, on the structure and in the magnetic order that r²SCAN+U gave. The coupling is eQVzz, for the ground level's tabulated quadrupole moment Q of +3886 mb (Stone, IAEA, INDC(NDS)-0833, 2021).", "The isomer shift is against NpAl₂, from the density at the nucleus by a straight line that is fitted to the measured shifts of 6 sites. So few sites, of which only one is in a metal, make the known error itself unsure. The one of Np(VI) was missed by 16 mm/s when it was left out of the fit. We haven't compared this nucleus's calculated couplings with measured ones.", "Spin–orbit coupling is left out, which can move the gradients at and beside Np. In our tests it moved some heavy elements' by next to nothing, and Bi's in Bi₂Se₃ by over half.", "The gradients are those of the magnetic state, whose order, uneven filling of the orbitals or slight distortion can give a site a gradient or an asymmetry that the structure's symmetry forbids.", "The remaining notes are on the crystal's structure and ground state.", "The ground state's moments on neptunium are the spins alone, without the orbital moments that spin–orbit coupling brings. The real moments on neptunium, and their order, may be quite different, or they may vanish.", "With spin–orbit coupling a gap in r²SCAN+U is usually too narrow, so it needn't be nearer the real one than the gap without.", "r²SCAN+U can choose the wrong magnetic order, or give one to a crystal that really has none."], "caution": "The crystal's structure or ground state is in some doubt; see the notes after the results.", "structure": {"cell": {"a": 7.288, "c": 14.958}, "sites": [["Rb", "2b", 0, 0, 0], ["Mg", "2c", "1/3", "2/3", 0.25], ["Np", "2d", "2/3", "1/3", 0.25], ["Br", "12i", 0.0225, 0.3809, 0.1438]], "relaxed_in": "r²SCAN+U (U = 1 eV on Np)", "starting_structure": "a calculated one from the Alexandria database"}, "values": {"sites": {"Np": {"isomer_shift_mm_per_s": 29, "quadrupole_coupling_mm_per_s": null}}}, "ground_state": {"method": "r²SCAN+U", "program": "dft", "energy_above_hull_meV_per_atom": 33, "magnetic_order": "ferromagnetic", "kind_of_order_is_decided_in_this_method": false}, "notes_on_the_results": {"notes": ["At Np the calculation gives a quadrupole coupling eQVzz of −19.09 mm/s, from Vzz = −9.75 at 42° to its shortest bond (to Br) and η = 0.90, with Vzz in 10²¹ V/m².", "No quadrupole coupling is given as a value, since the f shell may be partly filled, and this calculation can't be relied on for which of its orbitals are filled.", "No hyperfine field is given, since at Np it usually comes mostly from the 5f electrons' orbital moment, which needs spin–orbit coupling.", "The remaining notes are on the crystal's structure and ground state.", "The magnetic order is undecided, since the lowest states are too close to rank with confidence. The spins lie 7.3 Å or more apart and hardly couple, so they would be paramagnetic at all but the lowest temperatures.", "An order of the f orbitals strains the crystal by up to 0.9% and shifts atoms by up to 0.05 Å, which is averaged out in the structure that is given.", "The electrons with a U may settle in several states, and this is the lowest that a search found in this cell."]}, "run_times": {"this_property": ["r²SCAN single point (18 atoms, 18 k-points, spin-polarised): 2.1 min on 4 vCPUs (Intel Xeon).", "r²SCAN single point (18 atoms, 60 k-points, spin-polarised): 67 s on 16 vCPUs (Intel Xeon).", "r²SCAN single point with electric field gradients (18 atoms, 60 k-points, spin-polarised, 800 eV cutoff): 4.1 min on 16 vCPUs (Intel Xeon).", "Together these used 92 vCPU-minutes."]}}